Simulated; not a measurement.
{"formula": "ZnGa4Al4", "space_group": "I4/mmm", "property": "plasma frequency and Fermi velocity", "method": {"name": "r²SCAN", "program": "The DFT code and BoltzTraP2 26.3.1", "known_error": "In our tests on 28 metals, its plasma frequencies missed the measured ones by 13% in the median and were mostly too high, most of all in the magnets Fe and FeSn, at 1.7 and 2.6 times the measured."}, "notes": ["BoltzTraP2 interpolated the bands from 7017 irreducible k-points. The sums over the Fermi surface are at 300 K, without spin–orbit coupling. The plasma frequency is Drude's, unscreened. All electrons are taken to have one mean free path λ, which isn't calculated. Correlations that make electrons heavier are left out."], "values": {"plasma_frequency_eV": 10.53, "rms_fermi_velocity_1e5_m_per_s": 14.0, "resistivity_times_mean_free_path_1e-16_ohm_m2": 6.55, "lowest_plasma_frequency_eV": 10.37, "highest_plasma_frequency_eV": 10.61, "resistivity_times_mean_free_path_along_best_axis_1e-16_ohm_m2": 6.55, "resistivity_times_mean_free_path_along_worst_axis_1e-16_ohm_m2": 6.57}, "structure": {"cell": {"a": 8.637, "c": 3.942}, "sites": [["Zn", "2a", 0, 0, 0], ["Ga", "8h", 0.3348, 0.3348, 0], ["Al", "8i", 0.334, 0, 0]], "relaxed_in": "r²SCAN", "starting_structure": "a calculated one from the Alexandria database"}, "ground_state": {"method": "r²SCAN", "program": "dft", "energy_above_hull_meV_per_atom": 96, "magnetic_order": "none"}, "notes_on_the_results": {"notes": ["The plasma frequency is 10.61 eV in the ab plane and 10.37 along c, with a root mean square of 10.53. On their own k-mesh, these sums have 0.35 states per eV and atom at the Fermi level.", "The resistivity times λ is 6.55 × 10⁻¹⁶ Ω m² in the ab plane and 6.57 along c, with a harmonic mean of 6.55."]}, "run_times": {"this_property": ["r²SCAN single point with band energies (9 atoms, 320 k-points, bands at 78 k-points): 12 s on 4 vCPUs (AMD EPYC).", "r²SCAN single point with band energies, 13 runs (9 atoms, 320 k-points): from 7 s (bands at 150 k-points) to 30 s (bands at 2,339 k-points) on 16 vCPUs (AMD EPYC), summing to 3.2 min.", "BoltzTraP2, band interpolation and Boltzmann transport, 5 runs (9 atoms): from 14 s (8 bands, 357 irreducible k-points) to 52 s (8 bands, 2,418 irreducible k-points) on 4 vCPUs (AMD EPYC), summing to 2.0 min.", "BoltzTraP2, band interpolation and Boltzmann transport (9 atoms, 8 bands, 7,017 irreducible k-points): 4.7 min on 32 vCPUs (AMD EPYC).", "Together these used 3.5 vCPU-hours."]}}